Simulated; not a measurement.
{"formula": "NaCa2Si3O8(OH)", "space_group": "P-1", "property": "point defect", "of": {"defect": "Mg on Na's site"}, "method": {"name": "HSE06 supercell at one k-point, with the atoms held where r²SCAN left them after a search in PBEsol, and corrected for its size", "program": "VASP 6.6.1, with our DFT code for the band gap and the permittivities, and pydefect 0.10.1 for the correction"}, "notes": ["Charges from +1 to −1 were calculated, in a supercell of 96 atoms whose images lie 10.0 Å apart. There, at one mean-value k-point, away from Γ, VASP relaxed eleven defect structures with PBEsol, and then, with r²SCAN, the best at each charge that the defect held. A relaxation stops, often at its first step in the second functional, once it is predicted to gain under 4 meV more in the first or 8 meV in the second, and that gain is counted. One that runs out of steps may have up to 50 meV left. The size correction (after Kumagai and Oba) uses a static permittivity of 5.9 to 8.0 by axis.", "This Mg has its usual valence at a charge of +1, so at −1 the last electrons may be trapped on the host's atoms beside it, or lie in its own 3s shell. Only the nearest neighbours are listed, so longer bonds may be left out.", "The remaining notes are on the crystal's structure and ground state.", "The gap in r²SCAN is typically 20 to 30% too narrow, by our tests."], "caution": "Some of these results are doubtful; see the notes after them.", "structure": {"cell": {"a": 7.027, "b": 7.033, "c": 7.971, "alpha": 102.44, "beta": 95.27, "gamma": 90.71}, "sites": [["Na", "2i", 0.1579, 0.2444, 0.4459], ["Ca", "2i", 0.3572, 0.9049, 0.1441], ["Ca", "2i", 0.3588, 0.4159, 0.1528], ["H", "2i", 0.032, 0.1354, 0.1639], ["Si", "2i", 0.1536, 0.5466, 0.784], ["Si", "2i", 0.1637, 0.0989, 0.7797], ["Si", "2i", 0.3552, 0.7645, 0.5486], ["O", "2i", 0.0405, 0.9946, 0.1858], ["O", "2i", 0.0431, 0.3464, 0.1808], ["O", "2i", 0.1137, 0.3085, 0.7346], ["O", "2i", 0.2256, 0.5895, 0.6022], ["O", "2i", 0.2263, 0.9644, 0.5986], ["O", "2i", 0.3224, 0.6038, 0.9388], ["O", "2i", 0.3267, 0.1125, 0.936], ["O", "2i", 0.3746, 0.7132, 0.3458], ["O", "2i", 0.4461, 0.2028, 0.3296]], "relaxed_in": "r²SCAN", "starting_structure": "a measured one from the Crystallography Open Database"}, "values": {"host_band_gap_eV": 6.76, "stable_charges": [1, -1], "transition_levels": [{"charges": "+1/-1", "above_valence_band_eV": 6.13, "below_conduction_band_eV": 0.63}]}, "ground_state": {"method": "r²SCAN", "program": "our DFT code", "energy_above_hull_meV_per_atom": 0, "magnetic_order": "none"}, "notes_on_the_results": {"notes": ["VASP then ran HSE06 on three of the defect's structures and on the perfect cell, with the atoms held. Those are the states that were stable in r²SCAN or might become so, and the hybrid hasn't tested any other charge. The valence-band top is the perfect cell's highest level, moved by r²SCAN's step from its k-point to the true top, and the gap of 6.8 eV is HSE06's by our DFT code.", "As the Fermi level rises through the gap, the defect's charge goes from +1 to −1. (+1/−1) lies 6.13 eV above the valence-band top and 0.63 eV below the conduction-band bottom. It takes more than one electron at once (negative U), and there the charge 0 lies 0.48 eV higher by a hydrogen-like estimate.", "Counting from the valence-band top, the study from r²SCAN's energies, in the same gap, has (+1/−1) at 6.11 eV.", "At a charge of +1, it has 6 O at 1.98 to 2.54 Å, 1 H at 2.26 Å, 3 Si at 2.95 to 3.24 Å and 1 Ca at 3.20 Å, where Na had 1 H at 2.30 Å, 6 O at 2.30 to 2.56 Å, 3 Si at 3.05 to 3.29 Å and 1 Ca at 3.27 Å. At a charge of −1, it has 3 O at 2.02 to 2.15 Å, 1 H at 2.45 Å, 3 Si at 2.66 to 3.30 Å and 1 Ca at 3.22 Å, where Na had 1 H at 2.30 Å, 6 O at 2.30 to 2.56 Å, 3 Si at 3.05 to 3.29 Å and 1 Ca at 3.27 Å (of which 3 O are now 2.77 to 3.18 Å away), and lies 0.4 Å off the site, and one O atom has moved 1.0 Å away from the defect's site.", "At a charge of −1 the extra electrons spread widely from each of the search's usual starting structures that settled in PBEsol, whose conduction band lies too low. So four distorted starting structures were relaxed again at a k-point where that band lies 0.73 eV higher. The lowest structure that kept those electrons localised was relaxed in r²SCAN at the usual k-point, and kept them there too.", "HSE06 often makes so wide a gap too narrow, by a few tenths of an eV or, in the widest, by over 2 eV, so levels may lie further from one edge or both than is given, and one just inside the true gap may be missed."], "on_the_method": {"known_error": "Twenty donors' levels were 0.13 eV from measured ones on average, but the eight deeper than 0.1 eV were 0.3 off and the worst 1.2."}}, "run_times": {"this_property": ["Our DFT code, r²SCAN single point (32 atoms, 24 k-points): 13 s on 4 vCPUs (Intel Xeon 6975P-C).", "Our DFT code, HSE06 single point with band energies (32 atoms, 18 k-points, bands at 3 k-points): 2.7 min on 16 vCPUs (AMD EPYC).", "Our DFT code, r²SCAN single point with band energies (32 atoms, 48 k-points, bands at 4 k-points): 10 s on 16 vCPUs (AMD EPYC).", "Our DFT code, r²SCAN DFPT Γ-point phonons, permittivity and Born charges with their ground state (32 atoms, 24 k-points, further k-points of its own for the field's response): 69 s on 16 vCPUs (AMD EPYC).", "pydefect, finite-size charge corrections, 16 runs: 2 to 4 s each on 4 vCPUs (AMD EPYC), summing to 45 s.", "Its runs, timed or not, include those on the perfect crystal, and the semilocal search for the defect's structures."]}}